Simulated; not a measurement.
{"formula": "Li2B3O4F3", "space_group": "P2_12_12_1", "property": "orbital make-up of the electronic states", "method": {"name": "r²SCAN, with Löwdin's projections of the states", "program": "our DFT code", "known_error": "In our tests on 61 crystals, our DFT code and VASP agreed within 0.05 eV on a centre and 1 point on a share nine times in ten, but another choice of orbitals often changes a share by 10 to 60% of itself, and typically moves a centre by 0.1 eV, or by 0.3 for an early metal's d and 0.7 for a metal's p."}, "notes": ["Our DFT code projects the states on free atoms' orbitals, made orthogonal by Löwdin's method, and our own script averages over energy, so counts and shares are approximate.", "A shell's centre is the mean energy of the middle 80% of its filled states, over all its element's atoms, and its marks are the means around their 10% and 90% points. Its count includes its share of the bonds, so a formally empty shell has one too.", "What a shell has below the lowest energy that is counted, as in the 2s bands of N, O and F, is left out, so its count can be short.", "Energies are from the valence-band top, and states are counted down to −12 eV. A shell may have gaps between its marks, so its centre is a mean and needn't be a level. Weight in a distant band can pull a mark far out, and the centre too.", "The shares of the highest filled and the lowest empty state are means over any states that are degenerate with them. Those within 0.3 eV can differ, since a flatter band nearby can outweigh that state.", "The remaining notes are on the crystal's structure and ground state.", "The gap in r²SCAN is typically 20 to 30% too narrow, by our tests."], "caution": "Some of these results are doubtful; see the notes after them.", "structure": {"cell": {"a": 4.848, "b": 8.741, "c": 12.287}, "sites": [["Li", "4a", 0.0856, 0.1457, 0.1031], ["Li", "4a", 0.1697, 0.208, 0.5706], ["B", "4a", 0.0181, 0.921, 0.2689], ["B", "4a", 0.0877, 0.1809, 0.3401], ["B", "4a", 0.0934, 0.4684, 0.0381], ["O", "4a", 0.0296, 0.626, 0.0582], ["O", "4a", 0.0441, 0.3662, 0.1293], ["O", "4a", 0.0445, 0.8271, 0.1812], ["O", "4a", 0.0584, 0.0736, 0.2511], ["F", "4a", 0.0651, 0.9163, 0.5537], ["F", "4a", 0.126, 0.5477, 0.5046], ["F", "4a", 0.1208, 0.7915, 0.854]], "relaxed_in": "r²SCAN", "starting_structure": "a calculated one from the Materials Project"}, "values": {"filled_shells": {"B 2p": {"electrons_per_atom": 1.0, "centre_eV": -4.84, "lower_mark_eV": -6.9, "upper_mark_eV": -2.0}, "O 2p": {"electrons_per_atom": 5.0, "centre_eV": -2.51, "lower_mark_eV": -6.9, "upper_mark_eV": -0.2}, "F 2p": {"electrons_per_atom": 5.6, "centre_eV": -3.21, "lower_mark_eV": -5.9, "upper_mark_eV": -1.4}}, "shares_within_0.3_eV_of_the_valence_band_top_percent": {"O 2p": 86, "F 2p": 12, "B 2p": 1, "the rest": 1}, "shares_within_0.3_eV_of_the_conduction_band_bottom_percent": {"B 2p": 3, "O 2p": 1, "the rest": 96}, "shares_of_the_highest_filled_state_percent": {"O 2p": 86, "F 2p": 12, "B 2p": 1, "the rest": 1}, "shares_of_the_lowest_empty_state_percent": {"B 2p": 1, "the rest": 98}}, "ground_state": {"method": "r²SCAN", "program": "our DFT code", "energy_above_hull_meV_per_atom": 0, "magnetic_order": "none"}, "notes_on_the_results": {"notes": ["The rest of the states lies in shells that aren't named, such as most elements' outer s, or in no orbital, as between the atoms. At the conduction-band bottom it is so large that the named shells are a poor description. Most metals' empty p shells aren't projected on, so their neighbours' counts and shares take in part of that weight."]}, "run_times": {"this_property": ["Our DFT code, r²SCAN single point with density of states (48 atoms, 45 k-points, 420-point k-mesh for the density of states): 2.1 min on 16 vCPUs (AMD EPYC)."]}}